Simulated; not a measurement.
{"material": "Ni3Pb2S2", "space_group": "R-3m (166)", "method": "Plane-wave PAW DFT in our DFT code, on a perfect, fully ordered crystal, which may really be disordered, or stable only at another pressure or temperature. The main method, r²SCAN, relaxed it at 0 K within its space group, and searched its primitive cell for a lower electronic or magnetic state. Its Fermi surface is in r²SCAN, PBEsol, LAK (the meta-GGA of Lebeda, Aschebrock and Kümmel), HSE06 and r²SCAN with spin–orbit coupling, all from that structure and any moments, with no further search. Spin–orbit coupling is left out unless it's named. The interpolated bands were cut into sheets at a row of energies, for a thermal mean at 295 K, and Chambers's formula was summed over the electrons' semiclassical orbits on them, without magnetic breakdown. Except in any section on phonons, the scattering isn't calculated. Every state is assumed to have either the same mean free path λ or the same relaxation time, whose size then cancels from the weak-field Hall coefficient. In r²SCAN, PBEsol, LAK and r²SCAN with spin–orbit coupling the sheets are the program's coarser ones, since the run with the usual ones failed. The Hall tensors for assumed scattering in r²SCAN, PBEsol, LAK and r²SCAN with spin–orbit coupling, at 295 K, and any bands' parts of them, come instead from further runs, in which our own code summed the weak-field limit of Chambers's formula over the sheets' triangles, with no orbits. Those sheets were cut at the usual accuracy, though in LAK and r²SCAN with spin–orbit coupling without the program's optional refinement.", "definitions": "The Hall tensor R is that of E = (R B) × J, and is negative for electrons. Its mean is a third of its trace. The Hall density is 1/|eR|, from that mean, and counts the carriers only for a single round pocket. ρλ is the resistivity times an equal path, and its mean is that of the mean conductivity. The Hall mobility is the size of the mean R over the mean resistivity, so in an anisotropic metal it mixes directions. It's left out where the anisotropy is extreme, or puts it above the mobility for every choice of axes. The ballistic conductance is per area of the named plane. x lies along a, y in the plane of a and b, and z at right angles to both.", "tests": "Our tests, as shares of a Hall tensor's largest component (or of 0.5e-10 m³/C, if that is more), for assumed scattering: in the main method, finer meshes and sheets moved about 4,000 metals' tensors at 0 K by a median 0.3%, about one in 100 by over 10%, and the worst by 56%. Our own sum over the triangles stands in for the orbits where the usual sheets failed, where ρλ differs over tenfold between directions, or where the tensors at 0 and 295 K lie very far apart. In PBEsol, VASP with BoltzTraP2 repeated 131 cells of up to 8 atoms within a median 2.5% for equal paths and 5% for equal times, though a tenth were over about 20% off, and the worst 73%. The finer settings moved the mean transverse magnetoresistance at 100 T nm by a median 0.3% of itself and up to 20%, where it's over 0.001%. HSE06's k-mesh is twice as coarse as the others', and neither it nor the phonons' meshes were tested.", "lab_check": "Our Hall coefficients missed their lab check, which was fixed beforehand for equal paths. In 15 nonmagnetic compounds at room temperature, two of them silicides and none an aluminide, the main method's differed from the measured ones by a median 59%, with one sign wrong, and 5 of 14 elements' signs were wrong too. For equal times the compounds' differed by 57%, with no sign wrong. With the phonons' own scattering they differed by 39%, with no sign wrong, in the 14 that gave a value. Most of the measurements are of films or were read off figures, and three doubtful ones were left out. Other studies of three of our worst misses, which we looked for only afterwards, differ from those used by up to tenfold and lie nearer to ours, so these figures may overstate our errors up to twofold.", "series": ["Crystals in R-3m with 3 Ni, 2 S and 1+1 X in the primitive cell: Hall coefficients"], "doubts": ["Some of these results are doubtful; see the notes after them."], "with_the_phonons'_scattering": "Its phonons weren't calculated, so its stability is unchecked too.", "Hall_coefficient_at_295_K_for_assumed_scattering_1e-10_m3_C": {"r²SCAN": {"equal_mean_free_paths": {"field along a": -4.75, "field along c": -6.23, "mean": -5.24}, "equal_relaxation_times": {"field along a": -20.2, "field along c": -28.3, "mean": -22.9}}, "PBEsol": {"equal_mean_free_paths": {"field along a": -5.78, "field along c": -3.47, "mean": -5.01}, "equal_relaxation_times": {"field along a": -21.8, "field along c": -22.2, "mean": -21.9}}, "LAK": {"equal_mean_free_paths": {"field along a": -2.59, "field along c": -6.45, "mean": -3.88}, "equal_relaxation_times": {"field along a": -14.6, "field along c": -26.0, "mean": -18.4}}, "HSE06": {"equal_mean_free_paths": {"field along a": -1.18, "field along c": -4.93, "mean": -2.43}, "equal_relaxation_times": {"field along a": -6.03, "field along c": -16.7, "mean": -9.57}}, "r²SCAN with spin–orbit coupling": {"equal_mean_free_paths": {"field along a": -5.26, "field along c": -5.89, "mean": -5.47}, "equal_relaxation_times": {"field along a": -18.7, "field along c": -24.5, "mean": -20.6}}}, "its_mean_for_equal_paths": {"sign": "All 5 methods with a value have it negative, though they share that assumption.", "range_across_methods_1e-10_m3_C": 3.04, "as_percent_of_their_mean_size": 69.0}, "from_that_mean": {"r²SCAN": {"sign": "as of electrons", "Hall_density_1e22_per_cm3": 1.19, "Hall_density_per_atom": 0.212, "Hall_mobility_for_each_nm_of_path_cm2_V_s": 1.53}, "PBEsol": {"sign": "as of electrons", "Hall_density_1e22_per_cm3": 1.25, "Hall_density_per_atom": 0.222, "Hall_mobility_for_each_nm_of_path_cm2_V_s": 1.3}, "LAK": {"sign": "as of electrons", "Hall_density_1e22_per_cm3": 1.61, "Hall_density_per_atom": 0.286, "Hall_mobility_for_each_nm_of_path_cm2_V_s": 1.24}, "HSE06": {"sign": "as of electrons", "Hall_density_1e22_per_cm3": 2.57, "Hall_density_per_atom": 0.457, "Hall_mobility_for_each_nm_of_path_cm2_V_s": 0.975}, "r²SCAN with spin–orbit coupling": {"sign": "as of electrons", "Hall_density_1e22_per_cm3": 1.14, "Hall_density_per_atom": 0.203, "Hall_mobility_for_each_nm_of_path_cm2_V_s": 1.64}}, "by_band_in_r²SCAN_for_equal_paths": {"about": "The bands near the Fermi level, upwards in energy, but for those with next to no part. Two that a screw axis sticks together on a face of the zone count as one.", "bands": [{"percent_of_the_conductivity": 0.0, "part_of_the_mean_Hall_coefficient_1e-10_m3_C": 0.006}, {"percent_of_the_conductivity": 42.5, "part_of_the_mean_Hall_coefficient_1e-10_m3_C": 14.2}, {"percent_of_the_conductivity": 54.0, "part_of_the_mean_Hall_coefficient_1e-10_m3_C": -17.7}, {"percent_of_the_conductivity": 3.5, "part_of_the_mean_Hall_coefficient_1e-10_m3_C": -1.68}, {"percent_of_the_conductivity": 0.0, "part_of_the_mean_Hall_coefficient_1e-10_m3_C": -0.019}]}, "magnetoresistance": {"about": "The rise of the resistivity in a field, in % and to no finer than 0.001, for equal paths. It depends only on the field times the path. A mean is over fields and currents along x, y and z. These values have no lab check.", "transverse_mean": {"r²SCAN": {"100 T nm": 3.1, "1000 T nm": 100.0}, "PBEsol": {"100 T nm": 3.2, "1000 T nm": 96.0}, "LAK": {"100 T nm": 2.9, "1000 T nm": 100.0}, "HSE06": {"100 T nm": 2.2, "1000 T nm": 73.0}, "r²SCAN with spin–orbit coupling": {"100 T nm": 2.7, "1000 T nm": 96.0}}, "longitudinal_mean": {"r²SCAN": {"100 T nm": 1.3, "1000 T nm": 22.0}, "PBEsol": {"100 T nm": 1.4, "1000 T nm": 24.0}, "LAK": {"100 T nm": 1.2, "1000 T nm": 20.0}, "HSE06": {"100 T nm": 1.0, "1000 T nm": 22.0}, "r²SCAN with spin–orbit coupling": {"100 T nm": 0.94, "1000 T nm": 20.0}}, "in_r²SCAN_at_100_T_nm": {"field along x": {"current along x": 1.2, "current along y": 2.5, "current along z": 2.8}, "field along y": {"current along x": 2.5, "current along y": 1.2, "current along z": 2.8}, "field along z": {"current along x": 4.0, "current along y": 4.0, "current along z": 1.5}}}, "Fermi_surface": {"r²SCAN": {"rho_lambda_1e-16_ohm_m2": {"along a": 31.4, "along c": 41.9, "mean": 34.2}, "mean_speed_1e5_m_s": 3.06, "ballistic_conductance_1e15_S_m2": {"(0001)": 0.195, "(10-10)": 0.232, "(11-20)": 0.23, "(10-11)": 0.228}}, "PBEsol": {"rho_lambda_1e-16_ohm_m2": {"along a": 40.0, "along c": 35.5, "mean": 38.4}, "mean_speed_1e5_m_s": 3.01, "ballistic_conductance_1e15_S_m2": {"(0001)": 0.204, "(10-10)": 0.19, "(11-20)": 0.188, "(10-11)": 0.194}}, "LAK": {"rho_lambda_1e-16_ohm_m2": {"along a": 27.3, "along c": 44.6, "mean": 31.4}, "mean_speed_1e5_m_s": 3.29, "ballistic_conductance_1e15_S_m2": {"(0001)": 0.197, "(10-10)": 0.262, "(11-20)": 0.259, "(10-11)": 0.254}}, "HSE06": {"rho_lambda_1e-16_ohm_m2": {"along a": 21.3, "along c": 37.5, "mean": 24.9}, "mean_speed_1e5_m_s": 5.93, "ballistic_conductance_1e15_S_m2": {"(0001)": 0.25, "(10-10)": 0.335, "(11-20)": 0.333, "(10-11)": 0.324}}, "r²SCAN with spin–orbit coupling": {"rho_lambda_1e-16_ohm_m2": {"along a": 30.4, "along c": 41.3, "mean": 33.3}, "mean_speed_1e5_m_s": 2.75, "ballistic_conductance_1e15_S_m2": {"(0001)": 0.199, "(10-10)": 0.24, "(11-20)": 0.237, "(10-11)": 0.235}}}, "at_0_K": {"Hall_coefficient_1e-10_m3_C": {"r²SCAN": {"equal_mean_free_paths": {"field along a": -5.69, "field along c": -7.12, "mean": -6.17}, "equal_relaxation_times": {"field along a": -26.3, "field along c": -29.7, "mean": -27.4}}}, "largest_change_of_a_component_with_finer_meshes_and_sheets_in_r²SCAN": {"equal_mean_free_paths": {"1e-10_m3_C": 0.04, "percent_of_the_largest_component": 0.6}, "equal_relaxation_times": {"1e-10_m3_C": 0.066, "percent_of_the_largest_component": 0.2}}}, "copper_calculated_likewise": {"Hall_coefficient_at_295_K_1e-10_m3_C": {"with_the_phonons'_scattering": {"r²SCAN": -0.399, "PBEsol": -0.389, "RPBE": -0.477}, "equal_mean_free_paths": {"r²SCAN": -0.357, "PBEsol": -0.358, "LAK": -0.35, "HSE06": -0.375}, "equal_relaxation_times": {"r²SCAN": -0.452, "PBEsol": -0.453, "LAK": -0.444, "HSE06": -0.472}}, "transverse_magnetoresistance_at_100_T_nm_percent": {"r²SCAN": 0.027, "PBEsol": 0.027, "LAK": 0.027, "HSE06": 0.028}}, "structure_in_r²SCAN": {"conventional_cell": {"lengths_A": [5.6336, 5.6336, 13.5826], "angles_deg": [90.0, 90.0, 120.0]}, "primitive_vectors_A": [[2.8168, 1.6263, 4.5275], [-2.8168, 1.6263, 4.5275], [0.0, -3.2526, 4.5275]], "fractional_sites": [["Ni", 0.0, 0.0, 0.5], ["Ni", 0.5, 0.0, 0.0], ["Ni", 0.0, 0.5, 0.0], ["Pb", 0.0, 0.0, 0.0], ["Pb", 0.5, 0.5, 0.5], ["S", 0.2721, 0.2721, 0.2721], ["S", 0.7279, 0.7279, 0.7279]]}, "notes_on_the_results": {"doubts": ["In r²SCAN its bands' parts of the mean Hall coefficient for equal paths nearly cancel, so unequal scattering could change even its sign."]}, "run_times": ["r²SCAN relaxation of the crystal, with a search for lower electronic states, in our DFT code (7 atoms): 404 s on 32 vCPUs (Intel Xeon).", "r²SCAN Fermi sheets at 295 K, with their orbits in a magnetic field, in our DFT code, in which at least one calculation stopped for want of memory: 116 s on 16 vCPUs (Intel Xeon).", "r²SCAN Fermi sheets at 295 K, with their orbits in a magnetic field, in our DFT code (7 atoms): 51 s on 16 vCPUs (AMD EPYC).", "r²SCAN Fermi sheets at 0 K, with their orbits in a magnetic field, in our DFT code, 2 runs (7 atoms): 24 to 53 s each on 16 vCPUs (AMD EPYC, Intel Xeon).", "PBEsol Fermi sheets at 295 K, with their orbits in a magnetic field, in our DFT code, in which at least one calculation stopped for want of memory: 117 s on 16 vCPUs (Intel Xeon).", "PBEsol Fermi sheets at 295 K, with their orbits in a magnetic field, in our DFT code (7 atoms): 27 s on 16 vCPUs (Intel Xeon).", "LAK Fermi sheets at 295 K, with their orbits in a magnetic field, in our DFT code, in which at least one calculation stopped for want of memory: 167 s on 16 vCPUs (Intel Xeon).", "LAK Fermi sheets at 295 K, with their orbits in a magnetic field, in our DFT code (7 atoms): 43 s on 16 vCPUs (Intel Xeon).", "HSE06 Fermi sheets at 295 K, with their orbits in a magnetic field, in our DFT code (7 atoms): 273 s on 16 vCPUs (Intel Xeon).", "r²SCAN with spin–orbit coupling Fermi sheets at 295 K, with their orbits in a magnetic field, in our DFT code, in which at least one calculation stopped for want of memory: 81 s on 16 vCPUs (Intel Xeon).", "r²SCAN with spin–orbit coupling Fermi sheets at 295 K, with their orbits in a magnetic field, in our DFT code (7 atoms): 114 s on 16 vCPUs (Intel Xeon).", "r²SCAN Fermi sheets at 295 K, for the sum over their triangles, in our DFT code (7 atoms): 160 s on 16 vCPUs (AMD EPYC).", "PBEsol Fermi sheets at 295 K, for the sum over their triangles, in our DFT code, 2 runs (7 atoms): 40 to 409 s each on 16 vCPUs (AMD EPYC, Intel Xeon).", "LAK Fermi sheets at 295 K, for the sum over their triangles, in our DFT code (7 atoms): 38 s on 16 vCPUs (AMD EPYC).", "r²SCAN with spin–orbit coupling Fermi sheets at 295 K, for the sum over their triangles, in our DFT code (7 atoms): 185 s on 16 vCPUs (Intel Xeon)."]}